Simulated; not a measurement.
{"formula": "Sn2SbTe4", "space_group": "Cmmm", "property": "Mössbauer parameters", "of": {"nucleus": "119Sn"}, "method": {"name": "r²SCAN+rVV10", "program": "dft", "known_error": "In our tests its isomer shifts missed 27 measured ones by 0.12 mm/s on average, and its splittings were typically a quarter off, and too large for tin(II)."}, "notes": ["The parameters are for atoms at rest. Velocities are for the γ ray of 23.87 keV. The splitting has the sign of eQVzz, for the excited level's tabulated quadrupole moment Q of −132 mb (Stone, IAEA, INDC(NDS)-0833, 2021).", "The isomer shift is against CaSnO₃ or SnO₂, from the density at the nucleus by a straight line that is fitted to the measured shifts of 27 sites. How well it ranks similar crystals hasn't been tested.", "Spin–orbit coupling is left out, which can move the gradients at and beside Sn, Sb and Te. In our tests it moved some heavy elements' by next to nothing, and Bi's in Bi₂Se₃ by over half."], "values": {"sites": {"Sn": {"isomer_shift_mm_per_s": 3.06, "quadrupole_splitting_mm_per_s": 0.29, "Vzz_1e21_V_per_m2": -3.54, "asymmetry": 0.09, "Vzz_axis": "towards a neighbouring Te"}}}, "structure": {"cell": {"a": 8.859, "b": 12.133, "c": 4.299}, "sites": [["Sn", "4e", 0.25, 0.25, 0], ["Sb", "2c", 0.5, 0, 0.5], ["Te", "4g", 0.249, 0, 0], ["Te", "4j", 0, 0.2445, 0.5]], "relaxed_in": "r²SCAN+rVV10", "starting_structure": "a calculated one from the Alexandria database"}, "ground_state": {"method": "r²SCAN+rVV10", "program": "dft", "energy_above_hull_meV_per_atom": 34, "magnetic_order": "none"}, "notes_on_the_results": {"notes": ["By Löwdin's projections, Sn's valence shell holds 1.75 s and 2.09 p electrons, of which the p orbital along the axis of Vzz holds 0.72 electrons, and the two across it 0.69 each on average. These counts move charge from anions to cations, so they compare only between sites with like neighbours, and to about 0.03 electron. In our tests an imbalance of under 0.2 electron followed the gradient poorly. In a few test crystals an s electron was worth about +3.6 mm/s of shift, and a p electron −0.4."]}, "run_times": {"this_property": ["r²SCAN+rVV10 single point with electric field gradients, 2 runs (7 atoms): 14 s (784 k-points) and 19 s (1,920 k-points) on 16 vCPUs (AMD EPYC).", "r²SCAN+rVV10 single point (7 atoms, 384 k-points): 28 s on 4 vCPUs (AMD EPYC).", "Together these used 11 vCPU-minutes."]}}